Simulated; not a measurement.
{"formula": "BN", "space_group": "P6_3/mmc", "property": "a dopant's or impurity's charge states, levels and formation energy", "of": {"defect": "F on N's site"}, "series": ["Guests on N's site in BN (P6_3/mmc)", "F on N's site in different crystals"], "results": {"r²SCAN+rVV10": {"method": {"name": "r²SCAN+rVV10 supercell at one k-point, searched from several starting structures in PBEsol, corrected for its size, and set against HSE06's band edges, with the energies of the states that are stable or nearly so from a larger supercell of 200 atoms", "program": "VASP 6.6.1 for the supercells and the alignment of the band edges, and our DFT code for the host's permittivities, gap in HSE06 and competing phases, with our own scripts for the search, the relaxations and the size correction", "known_error": "As it's run here, against 16 measured levels of s and p elements on a site (12 in Si or Ge), this method was 0.09 eV off on average, or 7% of the gap (34% at worst), where guessing mid-gap is 31% off. That passed our mark. It gave no value for 2 more. The tests of the method as it's run here weren't blind: the calculation, and our rules for which values count, were refined after results on those cases had been seen, though nothing was fitted to them. Formation energies were checked only for 8 interstitial 3d metals in Si, and were 0.43 eV (16%) from measured ones on average, and mostly too low.", "formation_energies": "They are VASP's, all lowered by 0.08 eV, which is our DFT code's difference from it on single points at a charge of 0, each with its own elements. That is because VASP's PAW files here are lighter."}, "values": {"host_band_gap_in_HSE06_eV": 5.51, "stable_charges": [2, 0, -1], "transition_levels": [{"charges": "+2/0", "above_valence_band_eV": 1.65, "below_conduction_band_eV": 3.86}, {"charges": "0/-1", "above_valence_band_eV": 4.91, "below_conduction_band_eV": 0.6}], "formation_energy_with_fermi_level_at_valence_band_top_eV": {"+2": 1.07, "+1": 2.99, "0": 4.38, "-1": 9.29, "-2": 15.27}, "formation_energy_with_fermi_level_in_mid_gap_eV": 4.38, "growth_for_these_energies": {"favours_the_defect": "most", "chemical_potentials_from_elements_at_0_K_eV": {"F": -4.03, "N": -2.81}, "in_equilibrium_with": ["elemental B", "solid BF₃ from the Materials Project"]}, "unpaired_electrons": {"+2": 0, "0": 0, "-1": 1}}, "bader_charges": {"method": "Bader's partition of r²SCAN+rVV10's density in our DFT code, on VASP's structures and spins, in units of e. They are usually much smaller than formal charges.", "by_the_cell's_charge": {"+2": {"guest": -0.87, "atom_that_it_replaces": -2.31, "nearest_neighbours": [{"element": "B", "count": 3, "mean_charge": 2.32, "in_the_perfect_crystal": 2.31}]}, "0": {"guest": -0.89, "atom_that_it_replaces": -2.31, "nearest_neighbours": [{"element": "B", "count": 1, "mean_charge": 2.38, "in_the_perfect_crystal": 2.31}]}, "−1": {"guest": -0.9, "atom_that_it_replaces": -2.31, "nearest_neighbours": [{"element": "B", "count": 1, "mean_charge": 2.35, "in_the_perfect_crystal": 2.31}]}}}, "second_code": {"method": "Our DFT code repeated the stable states in r²SCAN+rVV10 as single points on VASP's structures and spins, with its own PAW files and its own energies of the elements. It then searched each for a lower electronic state, with the spin free and the atoms held. The structures, the band edges, any change in a larger supercell and any hydrogen-like estimate are taken from the first calculation, so those aren't checked.", "levels_above_valence_band": {"(+2/0)": {"VASP_eV": 1.65, "dft_eV": 1.66, "difference_as_percent_of_the_gap": 0.2}, "(0/−1)": {"VASP_eV": 4.91, "dft_eV": 4.9, "difference_as_percent_of_the_gap": -0.3}}, "formation_energy_from_the_elements_in_mid_gap": {"VASP_eV": 3.23, "dft_eV": 3.16, "difference_as_percent": -2.4}, "search_by_charge": {"+2": "It found no state more than 0.05 eV lower.", "0": "It found no state more than 0.05 eV lower.", "−1": "It found no state more than 0.05 eV lower."}}, "g0w0": {"method": "Our DFT code ran G₀W₀ from r²SCAN, without spin–orbit coupling, on the host's own cell, with a k-mesh of 6×6×2, and on the defect's closed shells, with the supercell's 96 sites and one k-point. A closed shell's quasiparticle gives the level with the atoms held, and our own code corrects that for the cell's size, taking its charge as a point. VASP's energy of the relaxation that follows is added where an electron leaves, and subtracted where one arrives. A level that takes several electrons at once is the mean of its steps. These levels weren't converged in the cell's size or checked against measurements, and a d or f level can depend strongly on the functional from which G₀W₀ starts.", "host's_gap_eV": 6.34, "levels": {"(+2/0)": {"r²SCAN+rVV10's_level_as_percent_of_HSE06's_gap": 30, "no_value_in_G₀W₀": "Some of the charge went to a band."}, "(0/−1)": {"r²SCAN+rVV10's_level_as_percent_of_HSE06's_gap": 89, "G₀W₀'s_level_above_its_valence_band_eV": 5.47, "as_percent_of_its_gap": 86, "steps": [{"from_charge": 0, "to_charge": -1, "G₀W₀'s_level_with_the_atoms_held_eV": 5.96, "r²SCAN+rVV10's_relaxation_energy_eV": 0.51, "change_in_a_larger_supercell_eV": 0.03}]}}}}, "HSE06": {"method": {"name": "HSE06 supercell at one k-point, with the atoms relaxed from where r²SCAN+rVV10 left them after a search in PBEsol, and corrected for its size, with r²SCAN+rVV10's changes of energy in a larger supercell of 200 atoms", "program": "Our DFT code, after the semilocal runs in VASP 6.6.1, with our own scripts for the search, the relaxations and the size correction", "known_error": "As it's run here, against 18 measured levels of s and p elements on a site (13 in Si or Ge), this method was 0.08 eV off on average, or 9% of the gap (36% at worst), and mostly too high, where guessing mid-gap is 32% off. That passed our mark. The tests of the method as it's run here weren't blind: the calculation, and our rules for which values count, were refined after results on those cases had been seen, though nothing was fitted to them."}, "values": {"host_band_gap_eV": 5.51, "stable_charges": [2, 0, -1], "transition_levels": [{"charges": "+2/0", "above_valence_band_eV": 1.69, "below_conduction_band_eV": 3.83}, {"charges": "0/-1", "above_valence_band_eV": 5.0, "below_conduction_band_eV": 0.51}]}}, "DD-RSH-CAM": {"method": {"name": "DD-RSH-CAM supercell at one k-point, with the atoms relaxed from where r²SCAN+rVV10 left them after a search in PBEsol, and corrected for its size, with r²SCAN+rVV10's changes of energy in a larger supercell of 200 atoms", "program": "Our DFT code, after the semilocal runs in VASP 6.6.1, with our own scripts for the search, the relaxations and the size correction", "known_error": "As it's run here, against 16 measured levels of s and p elements on a site (13 in Si or Ge), this method was 0.10 eV off on average, or 10% of the gap (42% at worst), and mostly too high, where guessing mid-gap is 31% off. That passed our mark. It gave no value for 2 more. The tests of the method as it's run here weren't blind: the calculation, and our rules for which values count, were refined after results on those cases had been seen, though nothing was fitted to them."}, "values": {"host_band_gap_eV": 6.73, "stable_charges": [2, 0, -1], "transition_levels": [{"charges": "+2/0", "above_valence_band_eV": 2.41, "below_conduction_band_eV": 4.32}, {"charges": "0/-1", "above_valence_band_eV": 5.84, "below_conduction_band_eV": 0.89}]}}}, "formation_energy_from_the_elements_in_mid_gap": {"about": "The guest comes from its element at 0 K, and any atom that it replaces returns to its own, so no compound limits their chemical potentials. The Fermi level is in the middle of HSE06's gap, and each method has its own lowest charge there. The elements have r²SCAN's structures and magnetic orders in each method, but for weak moments and moves worth under 0.05 eV, and any change that r²SCAN found in a larger supercell is added in each. Unless it's noted otherwise, the r²SCAN and rev-vdW-DF2 values are VASP's, shifted by our DFT code's difference from it on single points in r²SCAN. The HSE06 value comes from the same code and supercells as its levels, with no dispersion forces. The rev-vdW-DF2 value comes from single points in VASP on r²SCAN's structures and spins, at each charge within 0.5 eV of the lowest in r²SCAN. HSE06's and rev-vdW-DF2's formation energies haven't been checked against measurements.", "r²SCAN+rVV10": {"program": "VASP, shifted towards our DFT code", "charge": 0, "energy_eV": 3.16}, "HSE06": {"program": "our DFT code", "charge": 0, "energy_eV": 3.36, "by_charge_with_fermi_level_at_valence_band_top_eV": {"+2": -0.01, "0": 3.36, "−1": 8.36}}, "rev-vdW-DF2": {"program": "VASP, shifted towards our DFT code", "charge": 0, "energy_eV": 2.99}, "agreement": {"on_the_sign": "they agree", "spread_eV": 0.37, "spread_as_percent_of_the_mean_size": 12}}, "explaining_quantities": {"about": "These are for the first supercell, and the charges that came out stable, except those whose energy is only an estimate. Each functional relaxes from the last one's structure, and stops once it's predicted to gain under 8 meV more (16 in r²SCAN, after its first step), so distances may be a few hundredths of an Å off its own minimum, or still the last one's. One k-point can split bonds that should be equal, by as much as 6% for a soft centre in a narrow gap, and so a splitting of that size doesn't show a real distortion. A guest's move off its site may be false too. Orbitals are Kohn–Sham ones at the supercell's one k-point, which misses the band edges, and count from that functional's own valence-band top with no correction for the cell's charge, so they aren't transition levels. The nearest atoms needn't all be bonded.", "host_band_edges_on_r²SCAN+rVV10's_structure_with_the_mean_potentials_aligned": {"r²SCAN+rVV10": {"valence_band_top_eV": 0.0, "conduction_band_bottom_eV": 4.76}, "HSE06": {"valence_band_top_eV": -0.55, "conduction_band_bottom_eV": 4.96}}, "host_static_permittivity_in_r²SCAN_principal_values": [3.2, 6.3, 6.3], "r²SCAN+rVV10": {"moments_and_shares": "within VASP's atomic spheres", "nearest_atoms_of_the_replaced_atom_Å": {"B": [1.44, 1.44, 1.44]}, "by_charge": {"+2": {"no_atom_moved_in_this_functional": true, "nearest_atoms_Å": {"B": [1.66, 1.66]}, "guest_off_its_site_Å": 0.02, "largest_move_of_a_host_atom_Å": 0.21, "the_cell's_moment_μB": 0, "highest_filled_orbital": {"eV": -0.14, "percent_on_the_guest": 0}, "lowest_empty_orbital": {"eV": 3.98, "percent_on_the_guest": 5}}, "0": {"nearest_atoms_Å": {"B": [1.37, 2.34], "N": [2.38]}, "guest_off_its_site_Å": 1.48, "largest_move_of_a_host_atom_Å": 0.43, "the_cell's_moment_μB": 0, "highest_filled_orbital": {"eV": 0.03, "percent_on_the_guest": 7}, "lowest_empty_orbital": {"eV": 4.35, "percent_on_the_guest": 1}}, "-1": {"nearest_atoms_Å": {"B": [1.36], "N": [2.36, 2.36]}, "guest_off_its_site_Å": 1.73, "largest_move_of_a_host_atom_Å": 0.5, "the_cell's_moment_μB": 1, "moment_on_the_guest_μB": 0.0, "highest_filled_orbital": {"eV": 3.71, "percent_on_the_guest": 1}, "lowest_empty_orbital": {"eV": 4.75, "percent_on_the_guest": 0}}}}, "HSE06": {"moments_and_shares": "Hirshfeld's and Voronoi's, in our DFT code", "nearest_atoms_of_the_replaced_atom_Å": {"B": [1.44, 1.44, 1.44]}, "by_charge": {"+2": {"nearest_atoms_Å": {"B": [1.63, 1.66, 1.67]}, "guest_off_its_site_Å": 0.01, "largest_move_of_a_host_atom_Å": 0.22, "the_cell's_moment_μB": 0, "highest_filled_orbital": {"eV": -0.12, "percent_on_the_guest": 0}, "lowest_empty_orbital": {"eV": 4.75, "percent_on_the_guest": 3}}, "0": {"nearest_atoms_Å": {"B": [1.34, 2.35], "N": [2.36]}, "guest_off_its_site_Å": 1.48, "largest_move_of_a_host_atom_Å": 0.43, "the_cell's_moment_μB": 0, "highest_filled_orbital": {"eV": 0.03, "percent_on_the_guest": 5}, "lowest_empty_orbital": {"eV": 5.13, "percent_on_the_guest": 3}}, "-1": {"nearest_atoms_Å": {"B": [1.33], "N": [2.33, 2.33]}, "guest_off_its_site_Å": 1.69, "largest_move_of_a_host_atom_Å": 0.45, "the_cell's_moment_μB": 1, "moment_on_the_guest_μB": 0.02, "highest_filled_orbital": {"eV": 4.1, "percent_on_the_guest": 2}, "lowest_empty_orbital": {"eV": 5.51, "percent_on_the_guest": 2}}}}, "DD-RSH-CAM": {"moments_and_shares": "Hirshfeld's and Voronoi's, in our DFT code", "nearest_atoms_of_the_replaced_atom_Å": {"B": [1.44, 1.44, 1.44]}, "by_charge": {"+2": {"nearest_atoms_Å": {"B": [1.63, 1.67, 1.67]}, "guest_off_its_site_Å": 0.02, "largest_move_of_a_host_atom_Å": 0.22, "the_cell's_moment_μB": 0, "highest_filled_orbital": {"eV": -0.12, "percent_on_the_guest": 0}, "lowest_empty_orbital": {"eV": 6.0, "percent_on_the_guest": 3}}, "0": {"nearest_atoms_Å": {"B": [1.32], "N": [2.34, 2.34]}, "guest_off_its_site_Å": 1.48, "largest_move_of_a_host_atom_Å": 0.44, "the_cell's_moment_μB": 0, "highest_filled_orbital": {"eV": 0.08, "percent_on_the_guest": 5}, "lowest_empty_orbital": {"eV": 6.37, "percent_on_the_guest": 3}}, "-1": {"nearest_atoms_Å": {"B": [1.31], "N": [2.32, 2.32]}, "guest_off_its_site_Å": 1.66, "largest_move_of_a_host_atom_Å": 0.42, "the_cell's_moment_μB": 1, "moment_on_the_guest_μB": 0.02, "highest_filled_orbital": {"eV": 4.5, "percent_on_the_guest": 3}, "lowest_empty_orbital": {"eV": 6.77, "percent_on_the_guest": 2}}}}}, "structure": {"host": {"relaxed_in": "r²SCAN+rVV10", "relaxed_by": "our DFT code", "cell": {"a": 2.501, "c": 6.529}, "sites": [["B", "2c", "1/3", "2/3", 0.25], ["N", "2d", "1/3", "2/3", 0.75]], "starting_structure": "a measured one from the Crystallography Open Database"}, "defect_in_r²SCAN+rVV10": {"supercell_vectors_Å": [[3.751, -6.497, 6.529], [-7.502, 0.0, 6.529], [-5.001, -8.662, 0.0]], "the_16_nearest_atoms_from_the_guest_by_charge_Å": {"+2": [["B", 1.4, -0.81, 0.01], ["B", -1.44, -0.82, 0.0], ["B", -0.01, 1.66, 0.0], ["N", 1.24, -2.17, 0.01], ["N", 2.5, 0.02, 0.01], ["N", -1.26, -2.18, 0.0], ["N", 1.26, 2.18, 0.0], ["N", -2.53, 0.02, 0.01], ["N", -1.28, 2.18, 0.0], ["B", -0.01, -2.91, 0.01], ["B", 2.52, 1.46, 0.01], ["B", -2.54, 1.47, 0.01], ["B", -0.01, 0.01, -3.21], ["B", -0.01, 0.01, 3.23], ["N", 1.24, -0.72, -3.19], ["N", -1.26, -0.72, -3.19]], "0": [["B", 0.0, 0.99, -0.95], ["B", 0.0, -0.67, 2.24], ["N", 1.25, 1.56, -1.3], ["N", -1.24, 1.58, -1.28], ["B", -1.05, -1.41, -1.65], ["B", 1.07, -1.43, -1.63], ["N", 0.0, 0.78, 2.37], ["N", 1.25, -1.4, 2.16], ["N", -1.25, -1.4, 2.16], ["N", -2.35, -0.64, -1.52], ["N", 2.36, -0.66, -1.5], ["B", 2.45, 0.78, -1.38], ["B", -1.24, 1.49, 2.19], ["B", 1.25, 1.49, 2.19], ["B", -2.45, 0.81, -1.38], ["B", -2.49, -0.68, 2.07]], "-1": [["B", 0.01, 0.66, -1.19], ["N", -1.24, 1.24, -1.58], ["N", 1.26, 1.21, -1.58], ["B", 0.01, -0.99, 2.17], ["N", 0.01, 0.45, 2.36], ["B", -0.94, -1.75, -1.55], ["B", 0.98, -1.78, -1.53], ["B", -1.23, 1.16, 2.14], ["B", 1.25, 1.16, 2.15], ["B", -2.44, 0.45, -1.48], ["B", 2.45, 0.41, -1.48], ["N", -2.31, -0.99, -1.48], ["N", 2.34, -1.03, -1.45], ["N", 1.26, -1.72, 2.06], ["N", -1.24, -1.73, 2.08], ["N", -2.48, 0.44, 2.02]]}}}, "notes": {"on all the methods": ["Charges from +2 to −2 were calculated, in a supercell of 96 atoms whose images lie 9.9 Å apart. There, at one mean-value k-point, away from Γ, VASP relaxed 77 defect structures with PBEsol, and then, with r²SCAN+rVV10, the best at each charge that the defect held. A relaxation stops, often at its first step in the second functional, once it is predicted to gain under 4 meV more in the first or 8 meV in the second (16 after its first step), and that gain is counted. One that runs out of steps may have up to 50 meV left. The size correction (after Kumagai and Oba) uses a static permittivity of 3.2 to 6.3 by axis. Of the structures in PBEsol, 52 began from random distortions, at charges of +2, +1, 0, −1 and −2. Where PBEsol left other forms near the best there, the lowest few were relaxed in r²SCAN+rVV10 too. Last, six in PBEsol began from the best structure of a nearby charge. That stage, with its finds carried to nearby charges, lowered the first supercell's own state by 0.11 eV at 0. Since the first supercell's size can decide between close structures, one more of them, at a charge of −1, was relaxed in r²SCAN+rVV10 in a larger one too. No clearly lower state came of that.", "Each layer's mean position in its plane was held, since in a supercell one defect can make whole layers slide, as it couldn't in a large crystal.", "Only the nearest neighbours are listed, so longer bonds may be left out.", "Every value leaves out spin–orbit coupling, which in r²SCAN+rVV10 hardly changes the host's gap.", "The host was relaxed with its symmetry kept. On a coarser k-mesh that both codes took, VASP's gap with the supercell's PAW files differs from our DFT code's in HSE06 by −0.008 eV (−0.1%), and in DD-RSH-CAM by −0.008 eV (−0.1%).", "DD-RSH-CAM's share of exact exchange comes from the electronic permittivity in r²SCAN, and wasn't made self-consistent. Fitted to the screening in the random-phase approximation on r²SCAN's bands, its inverse range is 1.42 Å⁻¹.", "The search can still miss a lower structure. In 91 settled defects of a random sample, twelve further random starting structures at each charge that they held lowered the least energy at some Fermi level by over 0.1 eV in 11, in r²SCAN's first supercell. The median of those falls was 0.4 eV (17% of the gap), and the largest 1.9 eV. Counting unstable charges too, 27 of 424 states fell by over 0.1 eV. This record's values include no such further random structures.", "At a charge of 0, the stage with random starts replaced the search's earlier state, for a gain of under 0.5 eV. That earlier state didn't go on to any larger supercell or hybrid, where it could be the lower. ", "To scale any error here, 0.1 eV is 1.8% of this crystal's gap in HSE06. The tests and other runs of ours that the methods' notes cite mostly used earlier builds of the programs."], "on r²SCAN+rVV10": ["Aligned by the mean electrostatic potential, HSE06's valence-band top lies 0.55 eV below r²SCAN+rVV10's, and its conduction-band bottom 0.21 eV above r²SCAN+rVV10's, whose gap is 4.76 eV with the supercell's settings. Unless it is said below, a deep level stays put while those edges move, so its depth changes by that edge's shift.", "With r²SCAN+rVV10, VASP also relaxed the states that are stable or nearly so in a larger supercell, of 200 atoms whose images lie 12.5 Å apart, and corrected them likewise. That changed their energies by +0.16 eV at +2, +0.02 eV at +1, −0.01 eV at 0 and +0.01 eV at −1. The results include those changes, while the structures and the relaxation that follows a capture are the first cell's. Any other charge takes the change of the nearest one that was repeated. Counting from the valence-band top, the first cell alone gave (+2/0) at 1.74 eV; (0/−1) at 4.89 eV.", "The level (+2/0) takes more than one electron at once (negative U), and there the charge +1 lies 0.27 eV higher.", "At a charge of 0, it has 1 B at 1.37 Å, where N had 3 B at 1.44 Å (of which 2 B are now 2.41 Å away), and lies 1.5 Å off the site. At a charge of −1, with one unpaired electron and 51% of the atoms' spin on two B, it has 1 B at 1.36 Å, where N had 3 B at 1.44 Å (of which 2 B are now 2.53 Å away), and lies 1.7 Å off the site.", "Of that relaxation, 0.15 eV is the correction for the cell's size, mostly for the ions' polarisation beyond it. The motion and its forces are only those within the cell. By the forces that set off that motion, the phonons' mean energy is 25 meV, and so the Huang–Rhys factor is 65. That makes the band 0.47 eV wide at half its height in the cold, and 0.71 eV at 300 K. The two states' parabolas cross 0.60 eV up, which is the classical barrier to capture without light. Any error in HSE06's gap passes into these energies. That isn't among the levels above, since the state at a charge of +1 misses being stable by 0.27 eV where it comes nearest. In that state, with one unpaired electron and 66% of the atoms' spin on one B, it has 2 B at 1.55 Å, where N had 3 B at 1.44 Å (of which 1 B is now 2.24 Å away), and lies 0.8 Å off the site. Stiff modes rule the phonons' mean energy, so the Huang–Rhys factor is a lower bound. In our tests of an earlier version of this method in GaN, emission peaks were 0.15 to 0.9 eV too low, or 4 to 26% of its gap.", "F₂ and N₂ are taken as no richer than at 1000 K and 1 bar, and all else is at 0 K.", "The size correction reaches 1.6 eV in the first supercell, so the energy at a charge of +2 and −2 is less sure. HSE06 often makes so wide a gap too narrow, by a few tenths of an eV or, in the widest, by over 2 eV, so levels may lie further from one edge or both than is given, and one just inside the true gap may be missed. The edges' error also passes into the formation energies of charged states, and of those with a shallow or localised carrier.", "The chemical potentials rest on energies at 0 K in r²SCAN+rVV10, by our DFT code, of the elements, the host and any competing phases, each relaxed within its symmetry and searched for lower magnetic states in small cells. Those phases were picked from lists of known and predicted crystals by earlier calculations and learned potentials' estimates, so one may have been missed. Unmeasured cells that seem to be only the host with a little of the guest weren't counted.", "The potentials depend on a compound that is made of molecules, and is counted as a solid at 0 K. If it's a gas in a real growth, the defect's cost could differ by an eV or more."], "on HSE06": ["Our DFT code then relaxed the perfect cell and five of the defect's structures in HSE06, on the same lattice but without dispersion forces. The perfect cell's atoms hardly moved. The valence-band top is the perfect cell's highest level, moved by HSE06's step from its k-point to the true top, and the gap of 5.5 eV is HSE06's by our DFT code.", "At each structure's end our DFT code searched for a lower electronic state, with the net spin free. The atoms were held in that search, so it can miss a state that is lower only once they have moved. For the states that count it found none more than 0.03 eV lower.", "With r²SCAN+rVV10, VASP also relaxed the states that are stable or nearly so in a larger supercell, of 200 atoms whose images lie 12.5 Å apart, and corrected them likewise. That changed their energies by +0.16 eV at +2, +0.02 eV at +1, −0.01 eV at 0 and +0.01 eV at −1. HSE06 wasn't run in that cell, and its energies at those charges are given the same changes. Any other charge takes the change of the nearest one that was repeated.", "As the Fermi level rises through the gap, the defect's charge goes from +2 to 0, then −1. (+2/0) lies 1.69 eV above the valence-band top and 3.83 eV below the conduction-band bottom. It takes more than one electron at once (negative U), and there the charge +1 lies 0.33 eV higher. (0/−1) lies 5.00 eV above the valence-band top and 0.51 eV below the conduction-band bottom.", "Counting from the valence-band top, the study from r²SCAN+rVV10's energies, in the same gap, has (+2/0) at 1.65 eV; (0/−1) at 4.91 eV.", "At a charge of +2, it has 3 B at 1.63 to 1.67 Å, where N had 3 B at 1.44 Å. At a charge of 0, it has 1 B at 1.34 Å, where N had 3 B at 1.44 Å (of which 2 B are now 2.40 Å away), and lies 1.5 Å off the site. At a charge of −1, with one unpaired electron and 50% of the atoms' spin on two B, it has 1 B at 1.33 Å, where N had 3 B at 1.44 Å (of which 2 B are now 2.50 Å away), and lies 1.7 Å off the site.", "The defect's own relaxation in HSE06 gained 0.01 eV at +2, 0.02 eV at +1, 0.03 eV at 0, 0.03 eV at −1 and 0.02 eV at −2.", "The following capture's numbers are only for information, and aren't settled, since one of its two states isn't counted as stable. At a charge of +2 the defect can capture an electron from the conduction-band bottom, which frees 3.49 eV. Of that relaxation, 0.15 eV is the correction for the cell's size, mostly for the ions' polarisation beyond it. The motion and its forces are only those within the cell. By the forces that set off that motion, the phonons' mean energy is 30 meV, and so the Huang–Rhys factor is 55. That makes the band 0.52 eV wide at half its height in the cold, and 0.72 eV at 300 K. The two states' parabolas cross 0.54 eV up, which is the classical barrier to capture without light. Any error in HSE06's gap passes into these energies. This capture is at the level (+2/+1), 2.02 eV above the valence-band top and 3.49 eV below the conduction-band bottom. That isn't among the levels above, since the state at a charge of +1 misses being stable by 0.33 eV where it comes nearest. In that state, with one unpaired electron and 53% of the atoms' spin on one B, it has 2 B at 1.53 Å, where N had 3 B at 1.44 Å (of which 1 B is now 2.22 Å away), and lies 0.7 Å off the site.", "HSE06 often makes so wide a gap too narrow, by a few tenths of an eV or, in the widest, by over 2 eV, so levels may lie further from one edge or both than is given, and one just inside the true gap may be missed."], "on DD-RSH-CAM": ["Our DFT code then relaxed the perfect cell and five of the defect's structures in DD-RSH-CAM, on the same lattice but without dispersion forces. The perfect cell's atoms hardly moved. The valence-band top is the perfect cell's highest level, moved by DD-RSH-CAM's step from its k-point to the true top, and the gap of 6.7 eV is DD-RSH-CAM's by our DFT code. DD-RSH-CAM's share of exact exchange falls from 100% at short range to 26% at long range, which is the inverse of the crystal's electronic permittivity, and is half way between at 0.3 Å.", "At each structure's end our DFT code searched for a lower electronic state, with the net spin free. The atoms were held in that search, so it can miss a state that is lower only once they have moved. For the states that count it found none more than 0.03 eV lower.", "With r²SCAN+rVV10, VASP also relaxed the states that are stable or nearly so in a larger supercell, of 200 atoms whose images lie 12.5 Å apart, and corrected them likewise. That changed their energies by +0.16 eV at +2, +0.02 eV at +1, −0.01 eV at 0 and +0.01 eV at −1. DD-RSH-CAM wasn't run in that cell, and its energies at those charges are given the same changes. Any other charge takes the change of the nearest one that was repeated.", "As the Fermi level rises through the gap, the defect's charge goes from +2 to 0, then −1. (+2/0) lies 2.41 eV above the valence-band top and 4.32 eV below the conduction-band bottom. It takes more than one electron at once (negative U), and there the charge +1 lies 0.27 eV higher. (0/−1) lies 5.84 eV above the valence-band top and 0.89 eV below the conduction-band bottom.", "Counting from the valence-band top, the study from r²SCAN+rVV10's energies, in HSE06's gap of 5.5 eV, has (+2/0) at 1.65 eV; (0/−1) at 4.91 eV. That puts (+2/0) 3.86 eV and (0/−1) 0.60 eV below HSE06's conduction-band bottom.", "At a charge of +2, it has 3 B at 1.63 to 1.67 Å, where N had 3 B at 1.44 Å. At a charge of 0, it has 1 B at 1.32 Å, where N had 3 B at 1.44 Å (of which 2 B are now 2.41 Å away), and lies 1.5 Å off the site. At a charge of −1, with one unpaired electron and 51% of the atoms' spin on two B, it has 1 B at 1.31 Å, where N had 3 B at 1.44 Å (of which 2 B are now 2.49 Å away), and lies 1.7 Å off the site.", "The defect's own relaxation in DD-RSH-CAM gained 0.01 eV at +2, 0.07 eV at +1, 0.08 eV at 0, 0.09 eV at −1 and 0.08 eV at −2.", "The following capture's numbers are only for information, and aren't settled, since one of its two states isn't counted as stable. At a charge of +2 the defect can capture an electron from the conduction-band bottom, which frees 4.05 eV. Of that relaxation, 0.14 eV is the correction for the cell's size, mostly for the ions' polarisation beyond it. The motion and its forces are only those within the cell. By the forces that set off that motion, the phonons' mean energy is 29 meV, and so the Huang–Rhys factor is 62. That makes the band 0.54 eV wide at half its height in the cold, and 0.76 eV at 300 K. The two states' parabolas cross 0.68 eV up, which is the classical barrier to capture without light. Any error in DD-RSH-CAM's gap passes into these energies. This capture is at the level (+2/+1), 2.68 eV above the valence-band top and 4.05 eV below the conduction-band bottom. That isn't among the levels above, since the state at a charge of +1 misses being stable by 0.27 eV where it comes nearest. In that state, with one unpaired electron and 54% of the atoms' spin on one B, it has 2 B at 1.50 Å, where N had 3 B at 1.44 Å (of which 1 B is now 2.21 Å away), and lies 0.7 Å off the site."]}, "run_times": ["HSE06 single point, with a search for lower states, in our DFT code, 2 runs (96 atoms): 12 to 15 s each on one H200.", "HSE06 relaxation, with a search for lower states, in our DFT code (96 atoms): 10 s on one H100.", "HSE06 band edges of the host in our DFT code (4 atoms): 8 s on 16 vCPUs (AMD EPYC).", "HSE06 relaxation, with a search for lower states, in our DFT code, 5 runs (96 atoms): 12 to 17 s each on one H200.", "DD-RSH-CAM single point, with a search for lower states, in our DFT code (96 atoms): 19 s on one H100.", "DD-RSH-CAM relaxation, with a search for lower states, in our DFT code (96 atoms): 15 s on one H100.", "DD-RSH-CAM band edges of the host in our DFT code (4 atoms): 11 s on 16 vCPUs (AMD EPYC).", "DD-RSH-CAM relaxation, with a search for lower states, in our DFT code, 5 runs (96 atoms): 19 to 34 s each on one H200.", "HSE06 relaxation, with a search for lower states, in our DFT code (96 atoms): 464 s on 8 vCPUs (Intel Xeon).", "DD-RSH-CAM single point, with a search for lower states, in our DFT code (96 atoms): 20 s on one H200.", "DD-RSH-CAM relaxation, with a search for lower states, in our DFT code (96 atoms): 554 s on 8 vCPUs (AMD EPYC).", "HSE06 single point of a reference in our DFT code, 2 runs (2 atoms): 5 to 6 s each on 8 vCPUs (AMD EPYC).", "r²SCAN+rVV10 single point, with a search for lower states, in our DFT code, 4 runs (96 atoms): 30 to 83 s each on 8 vCPUs (AMD EPYC, Intel Xeon).", "r²SCAN+rVV10 single point of a reference in our DFT code, 2 runs (2 atoms): 4 s each on 8 vCPUs (AMD EPYC).", "G₀W₀ of the host in our DFT code (4 atoms): 5 s on 16 vCPUs (AMD EPYC).", "G₀W₀ of a doped supercell in our DFT code, 2 runs (96 atoms): 35 to 107 s each on 16 vCPUs (AMD EPYC)."]}